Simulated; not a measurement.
{"formula": "Y2InSn", "space_group": "Amm2", "property": "relaxed structure and formation energy", "method": {"name": "r²SCAN", "program": "dft", "known_error": "On alloys and other crystals with few anions or none in our tests, it missed measured formation enthalpies by 0.05 eV per atom and volumes by 1.5% on average. Its competing phases and elements may have used any of our builds. Put on one zero, their energies agreed within 0.13 meV per atom in nine of ten, but about one magnetic run in fifty ended in another state."}, "notes": ["A learned potential took the relaxation's first steps, and DFT finished it. No distortion of lower symmetry was looked for, except any that an order of spins or orbitals brings, so the crystal may be unstable against one.", "The values with spin–orbit coupling rest on a further run, with no atom moved. All the others leave it out.", "The hull is built from a list of measured and predicted phases of these elements, in the same method. Most of those were relaxed by a learned potential and then loosely by DFT, which in a few left the potential's cell as it was.", "In our tests the cohesive energies of 22 transition metals missed by 0.4 eV per atom on average, and a compound carries its elements' errors in proportion.", "The states at the Fermi level are averaged over about 0.1 eV.", "A label such as Y1 counts that element's sites, in the structure's order.", "The formation energy is relative to hcp Y (ferromagnetic in r²SCAN, unlike the real metal; the moments lower that metal by about 40 meV per Y atom), tetragonal In and grey Sn.", "r²SCAN puts grey tin, the reference for Sn, about 0.1 eV per atom too far below white tin, the metal (against the real difference in Mehl et al., arXiv:2010.07168). So a metal's formation energy can be about 0.1 eV too high for each Sn atom, as our fit to measured intermetallics also finds, with a wide scatter. That changes its energy above the hull only where elemental Sn is a competing phase."], "values": {"formation_energy_eV_per_atom": -0.764, "energy_above_hull_meV_per_atom": 18, "cohesive_energy_eV_per_atom": 4.24, "band_gap_eV": 0.0, "states_at_fermi_level_per_eV_per_atom": 0.67, "unenhanced_sommerfeld_coefficient_mJ_per_K2_per_mol_of_atoms": 1.59, "density_g_per_cm3": 6.12, "volume_Å3_per_atom": 27.89, "magnetic_order": "none", "formation_energy_with_spin_orbit_eV_per_atom": -0.768, "band_gap_with_spin_orbit_eV": 0.0, "states_at_fermi_level_with_spin_orbit_per_eV_per_atom": 0.68, "dimensions_of_bonding": 3, "is_polar": true, "nearest_neighbours_Å": {"In–Sn": 2.93, "Y–In": 3.13, "Y–Sn": 3.16}, "neighbours": {"Y1": "3 In (1 at 3.13 and 2 at 3.43 Å), 4 Sn at 3.18 Å and 2 Y at 3.78 Å", "Y2": "3 Sn (1 at 3.16 and 2 at 3.41 Å), 4 In at 3.18 Å and 2 Y at 3.78 Å", "In": "2 Sn at 2.93 Å and 7 Y (1 at 3.13, 4 at 3.18 and 2 at 3.43 Å)", "Sn": "2 In at 2.93 Å and 7 Y (1 at 3.16, 4 at 3.18 and 2 at 3.41 Å)"}, "lowest_mixture_of_other_formulas": [{"formula": "Y5Sn4", "space_group": "Pnma", "share_of_atoms": 0.422, "formation_energy_eV_per_atom": -0.891, "structure_is_from": "the Materials Project"}, {"formula": "Y11In6Sn4", "space_group": "I4/mmm", "share_of_atoms": 0.328, "formation_energy_eV_per_atom": -0.764, "structure_is_by_analogy": true}, {"formula": "Y3In5", "space_group": "Pnma", "share_of_atoms": 0.25, "formation_energy_eV_per_atom": -0.621, "structure_is_from": "the Materials Project"}], "energy_above_that_mixture_meV_per_atom": 18}, "structure": {"cell": {"a": 4.293, "b": 4.557, "c": 11.404}, "sites": [["Y", "2a", 0, 0, 0], ["Y", "2b", 0.5, 0, 0.2727], ["In", "2a", 0, 0, 0.7253], ["Sn", "2b", 0.5, 0, 0.5499]], "relaxed_in": "r²SCAN", "before_relaxation": {"source": "a calculated one from the Open Quantum Materials Database", "space_group": "Amm2", "cell": {"a": 4.293, "b": 4.55, "c": 11.426}, "sites": [["Y", "2a", 0, 0, 0], ["Y", "2b", 0.5, 0, 0.2745], ["In", "2a", 0, 0, 0.726], ["Sn", "2b", 0.5, 0, 0.5497]]}}, "notes_on_the_results": {"notes": ["Learned potentials relaxed some other structures of this formula and put them higher, and DFT didn't calculate them. The nearest is in space group Fm-3m, and is estimated to lie about 155 meV per atom higher.", "The relaxed crystal is itself among the listed phases, one from OQMD.", "No lower state came from starting with parallel or opposed spins."]}, "run_times": {"relaxation_and_ground_state": ["The learned potential PET-MAD, first guess at the structure, which DFT may not use (4 atoms): 14 s on 4 vCPUs (Intel Xeon).", "r²SCAN single point, 10 runs: from 9 s (4 atoms, 270 k-points, light settings) to 30 s (8 atoms, 144 k-points, spin-polarised, light settings) on 4 vCPUs (AMD EPYC), summing to 2.7 min.", "r²SCAN single point (8 atoms, 144 k-points, spin-polarised, light settings): 11 s on 16 vCPUs (AMD EPYC).", "r²SCAN relaxation (4 atoms, 420 k-points, 5 steps): 23 s on 4 vCPUs (AMD EPYC).", "r²SCAN relaxation (4 atoms, 1,944 k-points, 4 steps): 20 s on 16 vCPUs (AMD EPYC).", "r²SCAN single point with band energies (4 atoms, 400 k-points, bands at 304 k-points): 23 s on 4 vCPUs (AMD EPYC).", "r²SCAN single point with density of states (4 atoms, 1,500 k-points): 32 s on 4 vCPUs (AMD EPYC).", "r²SCAN+SOC single point with density of states (4 atoms, 1,500 k-points): 32 s on 16 vCPUs (AMD EPYC).", "Together these used 34 vCPU-minutes."]}}